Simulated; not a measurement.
{"formula": "AgTeO4", "space_group": "Cccm", "property": "magnetic ground state among collinear orders", "method": {"name": "r²SCAN", "program": "dft", "known_error": "On insulators without a U in our tests, it told rightly whether a magnet has a net moment or is an antiferromagnet in 124 of 135, missed measured ordered moments by 0.4 μB on average, and gave an order to 9 of 22 that really have none. Its competing phases and elements may have used any of our builds. Put on one zero, their energies agreed within 0.13 meV per atom in nine of ten, but about one magnetic run in fifty ended in another state."}, "notes": ["The moments are spins alone, and a site's is that within a sphere whose radius is about 0.4 of its atom's shortest bond.", "The values with spin–orbit coupling rest on a further run, with no atom moved and the spins started along c. All the others leave it out."], "caution": "Some of these results are doubtful; see the notes after them.", "structure": {"cell": {"a": 5.388, "b": 10.87, "c": 5.956}, "sites": [["Ag", "4e", 0.25, 0.25, 0], ["Te", "4a", 0, 0, 0.25], ["O", "8h", 0, 0.1756, 0.25], ["O", "8l", 0.2402, 0.0056, 0]], "relaxed_in": "r²SCAN", "starting_structure": "a calculated one from the Alexandria database"}, "values": {"magnetic_order": "antiferromagnetic", "kind_of_order_is_decided_in_this_method": true, "net_moment_μB_per_formula_unit": 0.0, "site_moments_μB": {"Ag": [0.32, -0.32]}, "with_spin_orbit": {"sizes_of_spin_moments_μB": {"Ag": 0.32}}, "without_it_on_the_same_k_points": {"sizes_of_spin_moments_μB": {"Ag": 0.32}}, "list_of_orders": [{"order": "spins opposed in all of the Ag–Ag pairs at 4.02 Å and all at 6.07 Å", "energy_meV_per_magnetic_atom": -0.1}, {"order": "the ground state's order (spins opposed in all of the Ag–Ag pairs at 4.02 Å and none at 6.07 Å)", "energy_meV_per_magnetic_atom": 0}, {"order": "spins opposed in half of the Ag–Ag pairs at 4.02 Å and half at 6.07 Å (0.2 μB on Ag)", "energy_meV_per_magnetic_atom": 26}, {"order": "spins opposed in half of the Ag–Ag pairs at 4.02 Å and none at 6.07 Å (0.2 μB on Ag)", "energy_meV_per_magnetic_atom": 28}]}, "ground_state": {"method": "r²SCAN", "program": "dft", "energy_above_hull_meV_per_atom": 80}, "notes_on_the_results": {"notes": ["By their coarse meshes of k-points, the list's energies can be several meV off.", "The crystal's relaxation began in space group P2/m with 12 atoms in the primitive cell, and ended within 0.03 Å of the higher symmetry of space group Cccm.", "The crystal lies 80 meV per atom above another structure of this formula, one built by analogy with a form of AgNpO₄, in space group P2_1/c.", "Spins are opposed in all of the Ag–Ag pairs at 4.02 Å and in none at 5.39 Å. The spins form alternating (001) layers, 3.0 Å apart.", "No state is clearly lower than this one, of those found from ten collinear starts. The list's distances and energies, per Ag, are from rougher runs with fewer k-points, on the structure relaxed from parallel spins. With the two compared states relaxed and with the full k-points, the lowest of them lies 0.1 meV per Ag below this state, which is too little to count. Some spins of a parallel start turned over by themselves, so there is no relaxed parallel state to compare with. The list leaves out further states, from +28 up. In the list, the states at +26 and +28 are metals.", "Without a U, the gap in r²SCAN of a compound with moments on an open d shell can be several times too narrow."]}}